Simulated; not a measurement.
{"formula": "ZnIn2Te2S2", "space_group": "P1", "property": "band gap", "method": {"name": "HSE06, without phonons or spin–orbit coupling, but for the values that name the coupling", "program": "dft", "known_error": "In our tests on 150 semiconductors to which it gave 1 to 4 eV, HSE06 missed the measured gap by 0.3 eV on average, and was up to about 1 eV too narrow in ionic ones."}, "notes": ["The change that spin–orbit coupling makes to the gap is from HSE06 made self-consistent with it.", "In our tests on 16 gaps under 4 eV, HSE06 with the coupling was 0.2 eV narrower than measured on average, and it can be 1 eV narrower in an ionic crystal."], "structure": {"cell": {"a": 5.654, "b": 5.936, "c": 7.127, "alpha": 67.29, "beta": 66.62, "gamma": 89.88}, "sites": [["Zn", "1a", 0, 0, 0], ["In", "1a", 0.2737, 0.7733, 0.5093], ["In", "1a", 0.4928, 0.5381, 0.0169], ["Te", "1a", 0.063, 0.1518, 0.2833], ["Te", "1a", 0.8631, 0.3711, 0.7302], ["S", "1a", 0.3731, 0.9038, 0.7688], ["S", "1a", 0.6528, 0.6617, 0.2485]], "relaxed_in": "r²SCAN+rVV10", "starting_structure": "a calculated one from the Open Quantum Materials Database"}, "values": {"band_gap_eV": 1.79, "gap_type": "direct", "valence_top_at": "Γ", "conduction_bottom_at": "Γ", "least_direct_gap_eV": 1.79, "band_gap_with_spin_orbit_eV": 1.71, "least_direct_gap_with_spin_orbit_eV": 1.71}, "ground_state": {"method": "r²SCAN+rVV10", "program": "dft", "energy_above_hull_meV_per_atom": 46, "band_gap_eV": 1.38, "band_gap_with_spin_orbit_eV": 1.31, "magnetic_order": "none"}, "run_times": {"this_property": ["HSE06 single point with band energies (7 atoms, 100 k-points, bands at 4 k-points): 54 s on 16 vCPUs (AMD EPYC).", "HSE06 single point (7 atoms, 3×3×3 k-mesh): 10 s on 16 vCPUs (AMD EPYC).", "HSE06+SOC single point (7 atoms, 3×3×3 k-mesh): 65 s on 16 vCPUs (AMD EPYC).", "Together these used 34 vCPU-minutes."]}}